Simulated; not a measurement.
{"formula": "V2CAs", "space_group": "P6_3/mmc", "property": "pair of antisites", "of": {"defect": "As and V on each other's sites", "charge": 0}, "method": {"name": "r²SCAN supercell, relaxed in a fixed cell", "program": "dft", "known_error": "It wasn't checked against measurement; in our tests larger cells changed it by up to 0.52 eV, and may change it by more where the two atoms aren't neighbours or leave their sites."}, "notes": ["Two nearby atoms of unlike elements, from among As and V, were exchanged in a supercell of 72 atoms that repeats every 9.3 Å, and all atoms were relaxed in the fixed cell."], "values": {"energy_to_exchange_two_nearby_atoms_eV": 6.74}, "structure": {"cell": {"a": 3.11, "c": 11.243}, "sites": [["V", "4f", "1/3", "2/3", 0.5915], ["C", "2a", 0, 0, 0], ["As", "2c", "1/3", "2/3", 0.25]], "relaxed_in": "r²SCAN", "starting_structure": "a calculated one from the Materials Project"}, "ground_state": {"method": "r²SCAN", "program": "dft", "energy_above_hull_meV_per_atom": 12, "magnetic_order": "none"}, "notes_on_the_results": {"notes": ["The pair is As–V (2.53 Å), whose exchange takes 6.74 eV.", "The mean distance to the atoms that were nearest to each site goes from 2.53 to 2.68 Å with V on As's site (5 V and 1 As, which end at 2.36 to 3.21 Å) and from 2.07 to 2.12 Å with As on V's site (3 C, which end at 1.93 to 2.44 Å). Those atoms are each site's nearest before the swap, and needn't be so afterwards. The distances that shorten by 0.4 Å or more, to under 3.6 Å, are 2 As–V from 3.11 to 2.47 Å, 1 V–V from 4.01 to 3.28 Å, 1 V–V from 4.01 to 3.38 Å and 1 As–C from 3.74 to 3.32 Å. One V atom moves by 0.8 Å.", "A learned potential (PET-OMat) gave DFT its first guess. It also pushed the atoms around this pair to look for other minima, and the lowest that it reached in that way led DFT to the form that counts. Also relaxed: the same pair from its first guess, 0.31 eV higher. That comparison is only on the relaxation's coarser k-points."]}, "run_times": {"this_property": ["The learned potential PET-OMat, relaxations of a supercell with an antisite pair (72 atoms, 1 defect position): 44 s on 16 vCPUs (AMD EPYC).", "r²SCAN relaxation in a fixed cell, 4 runs (72 atoms, 3×3×3 k-mesh): from 86 s (4 steps) to 4.2 min (spin-polarised, 6 steps) on 16 vCPUs, summing to 9.9 min.", "r²SCAN single point, 4 runs (72 atoms): from 2.2 min (3×3×3 k-mesh, spin-polarised) to 7.3 min (245 k-points) on 16 vCPUs (AMD EPYC), summing to 18 min.", "r²SCAN single point, 2 runs (8 atoms): 5 s (243 k-points) and 7 s (2,205 k-points) on 4 vCPUs.", "Together these used 7.7 vCPU-hours.", "Its runs, timed or not, include those on the perfect crystal."]}}